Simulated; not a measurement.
{"formula": "Y3AlSi3", "space_group": "Cmcm", "property": "relaxed structure and formation energy", "method": {"name": "r²SCAN", "program": "dft", "known_error": "On alloys and other crystals with few anions or none in our tests, it missed measured formation enthalpies by 0.05 eV per atom and volumes by 1.5% on average. Its competing phases and elements may have used any of our builds. Put on one zero, their energies agreed within 0.13 meV per atom in nine of ten, but about one magnetic run in fifty ended in another state."}, "notes": ["A learned potential took the relaxation's first steps, and DFT finished it. No distortion of lower symmetry was looked for, except any that an order of spins or orbitals brings, so the crystal may be unstable against one.", "The hull is built from a list of measured and predicted phases of these elements, in the same method. Most of those were relaxed by a learned potential and then loosely by DFT, which in a few left the potential's cell as it was.", "In our tests the cohesive energies of 22 transition metals missed by 0.4 eV per atom on average, and a compound carries its elements' errors in proportion.", "The states at the Fermi level are averaged over about 0.1 eV.", "A label such as Y1 counts that element's sites, in the structure's order.", "The formation energy is relative to hcp Y (ferromagnetic in r²SCAN, unlike the real metal; the moments lower that metal by about 40 meV per Y atom), fcc Al and diamond Si.", "Our list of phases has no other structure of this formula, so none was compared."], "structure": {"cell": {"a": 4.123, "b": 10.492, "c": 13.435}, "sites": [["Y", "4c", 0, 0.0075, 0.25], ["Y", "8f", 0, 0.2971, 0.101], ["Al", "4a", 0, 0, 0], ["Si", "4c", 0, 0.724, 0.25], ["Si", "8f", 0, 0.4124, 0.6036]], "relaxed_in": "r²SCAN", "before_relaxation": {"source": "a guess, made by putting other elements into another crystal's structure, and relaxing or resizing it with learned potentials", "space_group": "Cmcm", "cell": {"a": 4.153, "b": 10.467, "c": 13.365}, "sites": [["Y", "4c", 0, 0.0039, 0.25], ["Y", "8f", 0, 0.2921, 0.1018], ["Al", "4a", 0, 0, 0], ["Si", "4c", 0, 0.7237, 0.25], ["Si", "8f", 0, 0.4148, 0.6031]]}}, "values": {"formation_energy_eV_per_atom": -0.811, "energy_above_hull_meV_per_atom": 0, "cohesive_energy_eV_per_atom": 5.09, "band_gap_eV": 0.0, "states_at_fermi_level_per_eV_per_atom": 0.46, "unenhanced_sommerfeld_coefficient_mJ_per_K2_per_mol_of_atoms": 1.08, "density_g_per_cm3": 4.32, "volume_Å3_per_atom": 20.76, "magnetic_order": "none", "dimensions_of_bonding": 3, "is_polar": false, "nearest_neighbours_Å": {"Si–Si": 2.43, "Al–Si": 2.65, "Y–Si": 2.97}, "neighbours": {"Y1": "7 Si (4 at 2.97, 1 at 2.98 and 2 at 3.07 Å), 2 Al at 3.36 Å and 6 Y (4 at 3.62 and 2 at 3.64 Å)", "Y2": "6 Si at 2.97 to 3.05 Å, 3 Al (2 at 3.26 and 1 at 3.40 Å) and 5 Y (2 at 3.55, 2 at 3.62 and 1 at 3.64 Å)", "Al": "4 Si at 2.65 Å and 8 Y (4 at 3.26, 2 at 3.36 and 2 at 3.40 Å)", "Si1": "2 Si at 2.43 Å (108° apart) and 7 Y (4 at 2.97, 1 at 2.98 and 2 at 3.07 Å)", "Si2": "1 Si at 2.43 Å, 2 Al at 2.65 Å and 6 Y at 2.97 to 3.05 Å"}, "lowest_mixture_of_other_formulas": [{"formula": "Y2AlSi2", "space_group": "Immm", "share_of_atoms": 0.714, "formation_energy_eV_per_atom": -0.774, "structure_is_from": "the Materials Project"}, {"formula": "YSi", "space_group": "Pnma", "share_of_atoms": 0.286, "formation_energy_eV_per_atom": -0.901, "structure_is_by_analogy": true}], "energy_above_that_mixture_meV_per_atom": -1}, "notes_on_the_results": {"notes": ["The relaxed crystal is itself among the listed phases, one built by analogy with a form of Y₃Ni₃Al.", "No lower state came from starting with parallel or opposed spins."]}, "run_times": {"relaxation_and_ground_state": ["The learned potential PET-MAD, first guess at the structure, which DFT may not use (14 atoms): 11 s on 4 vCPUs (AMD EPYC).", "r²SCAN single point, 2 runs (14 atoms): 12 s (180 k-points, light settings) and 21 s (40 k-points, spin-polarised) on 4 vCPUs (AMD EPYC).", "r²SCAN single point, 9 runs: from 8 s to 19 s (both of those: 14 atoms, 180 k-points, spin-polarised, light settings) on 16 vCPUs (AMD EPYC), summing to 1.8 min.", "r²SCAN relaxation (14 atoms, 180 k-points, 5 steps): 14 s on 16 vCPUs (AMD EPYC).", "r²SCAN single point with band energies (14 atoms, 160 k-points, bands at 147 k-points): 12 s on 16 vCPUs (AMD EPYC).", "Together these used 39 vCPU-minutes."]}}